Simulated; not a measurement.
{"formula": "ScNi3Zn9", "space_group": "C2/m", "property": "optical response and colour of a metal", "method": {"name": "r²SCAN", "program": "dft", "known_error": "In our tests on 21 metals, its reflectance near 633 nm missed the measured one by 4 percentage points in the median, but by 19 to 28 in copper, TiN and AuAl₂, and in an earlier test by 38 in VN."}, "notes": ["The spectrum is that of independent particles, without local fields or spin–orbit coupling. The free electrons' damping isn't calculated, but taken as 0.1 eV. The transitions between bands are smeared by 0.1 eV, and their lifetimes, which would smooth peaks and dips, are left out.", "A reflectance is a flat surface's at normal incidence, and the colour is that of its mirror reflection in daylight. They and ε are means over polarisations. The film is free-standing and has that mean ε, and the sunlight is AM1.5G. The sphere is far smaller than the wavelength, and a value for a range is a mean over photon energy.", "The lowest plasmon is taken as the first energy at which ε₁ rises through zero with an ε₂ under 2, or under 5 if that zero is sharp. The strongest peak of energy loss can lie far higher. Over 8 eV ε₁ often grazes zero, so the plasmon can be many eV wide, and another zero could have counted. Its energy hasn't been tested against measurement."], "values": {"unscreened_plasma_energy_of_free_electrons_eV": 4.21, "least_unscreened_plasma_energy_over_polarisations_eV": 3.72, "polarisation_of_plasmon_and_onset": "in the direction in which the crystal conducts best", "lowest_plasmon_eV": 12.97, "interband_onset_eV": null, "reflectance_percent": {"450 nm": 56, "550 nm": 55, "633 nm": 57, "650 nm": 58}, "permittivity_at_633_nm": {"ε1": -3.4, "ε2": 19}, "interband_ε2": {"0.5 eV": 156, "0.75 eV": 66, "1 eV": 35, "1.25 eV": 22, "1.5 eV": 19, "2 eV": 18, "3 eV": 14, "5 eV": 7.4}, "plasmonic_quality_−ε1/ε2_at_633_nm": 0.18, "colour_CIELAB": {"L*": 79, "a*": 2, "b*": 0, "C*": 2}, "sunlight_absorbed_by_an_opaque_piece_percent": 34, "daylight_through_a_10_nm_film_percent": 24, "width_of_hyperbolic_range_eV": 0.0, "absorption_of_a_small_sphere_in_water_um2_per_um3": {"400 to 700 nm": 16, "700 to 1350 nm": 4.9}, "mean_interband_ε2_from_800_to_2500_nm": 49}, "structure": {"cell": {"a": 4.942, "b": 11.978, "c": 6.446, "beta": 111.7}, "sites": [["Sc", "2a", 0, 0, 0], ["Ni", "2c", 0, 0, 0.5], ["Ni", "4e", 0.25, 0.25, 0], ["Zn", "2d", 0, 0.5, 0.5], ["Zn", "8j", 0.1102, 0.3899, 0.2133], ["Zn", "8j", 0.1535, 0.1739, 0.3351]], "relaxed_in": "r²SCAN", "starting_structure": "a calculated one from the Alexandria database"}, "ground_state": {"method": "r²SCAN", "program": "dft", "energy_above_hull_meV_per_atom": 1, "magnetic_order": "none"}, "notes_on_the_results": {"notes": ["The free electrons' plasma energy is 4.21 eV (4.6 at 7° from c, 4.2 along b and 3.7 nearly perpendicular to the bc plane). The plasmon is given for light polarised in the direction in which the crystal conducts best. With the transitions between bands, the lowest plasmon lies at 12.97 eV, where that polarisation's ε₁ rises through zero and ε₂, with the free electrons' part, is 0.91.", "For light polarised in the direction in which the crystal conducts best, the ε₂ of the transitions between bands is already over 1 at 0.3 eV, the lowest energy that is looked at, so no onset is given. A clear window, in which it stays under 1 just above the plasmon, is looked for only where the plasmon lies under 5 eV.", "At 633 nm, by axis, ε is −5.8 + 16i along b, −5.5 + 17i at 10° from c and 0.94 + 23i at 11° from a. Depending on the polarisation, the reflectance runs from 56 to 58%, a contrast of 3 points by the unrounded values.", "The absorption of a small sphere of it in water has no strong, clear peak between 0.5 and 5 eV, but rises to 72 μm² per μm³ by 5 eV. The sphere's plasmon needs ε₁ near −3.5 and a small ε₂.", "From 1.69 eV to 2.41 eV, ε₁ is negative for one polarisation and positive for another. But to count as hyperbolic it has to be larger in size than ε₂ in both, and no such range is 0.05 eV wide. Within that stretch it comes nearest at 1.80 eV, where ε is −7.9 + 16i nearly perpendicular to the ab plane and 1.3 + 22i at 4° from a."]}, "run_times": {"this_property": ["r²SCAN single point with independent-particle optics (13 atoms, 375 k-points, 164 bands, k·p interpolation between the k-points): 67 s on 16 vCPUs (AMD EPYC)."]}}